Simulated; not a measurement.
{"material": "amorphous Ta₇₈Zn₁₂Al₁₀ oxide", "family": "optical oxide films and glasses", "design": {"base": "Ta", "second": "Zn", "second_percent": 12, "third": "Al", "third_percent": 10, "fourth": null, "fourth_percent": 0}, "nominal_atomic_percent": {"Al": 3.11, "O": 68.94, "Ta": 24.22, "Zn": 3.73}, "method": "The learned potential PET-MAD-S 1.6 cooled 6 melts of about 102 atoms (starting temperature 4000 to 4400 K) at 89 to 97 K/ps, with its pressure corrected to DFT's, to 45% of their starting temperature, and then to 300 K in a few ps. r²SCAN+rVV10 then relaxed each glass's atoms and volume at 0 K. Springs kept the hot anions from pairing. So fast a quench leaves more disorder than a real glass has, and the composition may really crystallise or unmix. VASP then calculated the cells in r²SCAN+rVV10 at one k-point, without spin. A cell counts as relaxed if no force is over 0.15 eV/Å. A learned potential proposes how the ions follow a strain or a field, and directions in which it slides are pinned. That can leave one cell's modulus a fifth too high. The moduli are Voigt's averages, an upper bound. Neighbours are counted within 1.32 times the cation's usual distance to its three nearest anions, and their means are over the cations. The mean bond length averages each kind of bond's median. The formation energy is from the elements' crystals and molecules, whose runs had their own cutoff and k-meshes, with no correction. The electrons' responses are plain r²SCAN's. The spectrum is of independent electrons on a finer mesh, with the empty bands raised by HSE06's shift. Tauc's line is fitted where α is 30,000 to 200,000 per cm, and no gap is given where it ends well below the cells' lowest transitions. The index is at 633 nm, from ε∞ in a finite field, with that spectrum's dispersion.", "check_against_measurements": {"summary": "Against measurements on dense films and bulk glasses of oxides and oxynitrides, this method's mean error, and its root-mean-square error in a change, were: density 1% low and 5% (45 cases); Young's modulus 18% low and 21% (29 cases); index 1% high and 3% (34 cases); dielectric constant κ 3% low and 37% (76 cases); Tauc gap 13% low and 23% (31 cases, and 1 with no value). Over amorphous materials of all sorts, they were 1% high and 2% for 50 bond lengths, and 1% high and 13% for 53 coordination numbers. No formation energy or thermal conductivity was compared.", "properties": {"density": {"bar": "met", "least_change_taken_as_resolved": "12%"}, "Young's modulus": {"bar": "missed, with an error in a change of 21% (23% among films), against a bar of 11% and 64% for predicting no change", "least_change_taken_as_resolved": "26%"}, "refractive index": {"bar": "missed, with an error in a change of 4.1% among films, against a bar of 3.5% and 19% for predicting no change", "least_change_taken_as_resolved": "7%"}, "dielectric constant κ": {"bar": "missed, with an error in a change of 37% (45% among films), against a bar of 15% and 90% for predicting no change", "least_change_taken_as_resolved": "57%"}, "Tauc gap": {"bar": "missed, with an error in a change of 23%, against a bar of 9% and 39% for predicting no change", "least_change_taken_as_resolved": "26%"}, "mean bond length": {"bar": "missed, with an error in a change of 2.7% among films, against a bar of 2% and 22% for predicting no change", "least_change_taken_as_resolved": "4%"}, "mean coordination number": {"bar": "missed, with an error in a change of 13% (15% among films), against a bar of 10% and 69% for predicting no change", "least_change_taken_as_resolved": "17%"}}}, "density_g_per_cm3": {"mean": 7.127, "standard_error": 0.125, "cells": 6}, "youngs_modulus_gpa": {"mean": 96.921, "standard_error": 8.098, "cells": 6}, "refractive_index": {"mean": 2.037, "standard_error": 0.015, "cells": 4}, "static_dielectric_constant": {"mean": 16.534, "standard_error": 0.628, "cells": 4}, "tauc_gap_ev": {"mean": 4.725, "standard_error": 0.016, "cells": 4}, "mean_coordination": {"mean": 5.366, "standard_error": 0.057, "cells": 6}, "mean_bond_length_angstrom": {"mean": 1.945, "standard_error": 0.006, "cells": 6}, "formation_energy_ev_per_atom": {"mean": -2.929, "standard_error": 0.009, "cells": 6}, "reuss_lower_bound_on_youngs_modulus_gpa": 88.194, "neighbours": {"Al": {"O": {"number": 4.211, "median_distance_angstrom": 1.769}}, "O": {"Al": {"number": 0.189, "median_distance_angstrom": 1.769}, "Ta": {"number": 1.988, "median_distance_angstrom": 1.955}, "Zn": {"number": 0.241, "median_distance_angstrom": 1.995}}, "Ta": {"O": {"number": 5.658, "median_distance_angstrom": 1.955}}, "Zn": {"O": {"number": 4.435, "median_distance_angstrom": 1.995}}}, "spectrum": {"note": "Near and below the gap it includes the defect states that so fast a quench leaves.", "photon_energy_ev": [3.7, 4.2, 4.7, 5.2, 5.7, 6.2, 6.7, 7.2, 7.7], "epsilon_2": [0.0, 0.0, 0.026, 0.642, 2.38, 4.221, 5.053, 5.125, 4.822]}, "notes_on_the_results": {"remarks": ["HSE06's highest filled and lowest empty levels at Γ, which may be a defect's, lie 4.57, 4.80, 4.80, 4.62 eV apart in the cells. It puts the six levels on each side of the gap 1.08 eV further apart, on average, than r²SCAN does.", "Tauc's line is fitted to the cells' mean r²SCAN spectrum of independent electrons, raised by that much, where α is 30,000 to 200,000 cm⁻¹. α first reaches 10,000 cm⁻¹ at 4.90 eV and 100,000 cm⁻¹ at 5.35 eV.", "The cells' own indices are 2.000, 2.073, 2.033, 2.042, and those cells' mean density is 6.967 g/cm³."]}, "run_times": ["melt and quench on the learned potential PET-MAD-S 1.6 (with VASP's single points, to correct its pressure), 6 runs (100 to 103 atoms): 7,276 to 7,961 s each on 4 vCPUs (AMD EPYC).", "r²SCAN+rVV10 relaxation in VASP, 6 runs (100 to 103 atoms): 1,325 to 5,354 s each on 16 vCPUs (AMD EPYC, Intel Xeon).", "r²SCAN response to a field in VASP, 4 runs (100 to 103 atoms): 1,957 to 3,595 s each on 16 vCPUs (AMD EPYC, Intel Xeon).", "r²SCAN response to a field in VASP (again, by damped steps, as the Born charges had missed their sum rule) (103 atoms): 3,928 s on 16 vCPUs (AMD EPYC).", "r²SCAN+rVV10 force constants in VASP, 4 runs (100 to 103 atoms): 977 to 1,886 s each on 16 vCPUs (AMD EPYC, Intel Xeon).", "r²SCAN+rVV10 elastic constants in VASP, 6 runs (100 to 103 atoms): 1,956 to 2,800 s each on 16 vCPUs (AMD EPYC, Intel Xeon).", "HSE06 levels in VASP, 4 runs (100 to 103 atoms): 305 to 512 s each on 16 vCPUs (AMD EPYC).", "r²SCAN optical spectrum in VASP, 4 runs (100 to 103 atoms): 920 to 1,219 s each on 16 vCPUs (AMD EPYC)."]}